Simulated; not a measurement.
{"formula": "BiScUO6", "space_group": "P-31c", "property": "spin–orbit splittings at the band edges", "method": {"name": "r²SCAN with spin–orbit coupling", "program": "dft", "known_error": "In our tests on 11 semiconductors with no atom heavier than tellurium, r²SCAN's split-off energies were typically 5% under the measured ones (in Carrier and Wei, arXiv:cond-mat/0403409), while its gaps are usually too narrow, and its spin splittings have had only one test against measurement (Sakano et al., arXiv:1205.3005)."}, "notes": ["The bands, and so the gap, were made self-consistent with spin–orbit coupling, with no atom moved.", "The crystal has an inversion, which with time reversal keeps every level twofold, so no band's spins are split.", "The remaining notes are on the crystal's structure and ground state.", "Where empty 5f levels set the gap, that in r²SCAN can be far narrower than a hybrid functional's, and we haven't tested it against measurement.", "With spin–orbit coupling a gap in r²SCAN is usually too narrow, so it needn't be nearer the real one than the gap without."], "structure": {"cell": {"a": 5.587, "c": 9.634}, "sites": [["Bi", "2b", 0, 0, 0], ["Sc", "2c", "1/3", "2/3", 0.25], ["U", "2d", "2/3", "1/3", 0.25], ["O", "12i", 0.0039, 0.3583, 0.6384]], "relaxed_in": "r²SCAN", "starting_structure": "a calculated one from the Alexandria database"}, "values": {"r²SCAN_gap_without_the_coupling_eV": 1.75, "r²SCAN_gap_with_the_coupling_eV": 1.58, "valence_top_at": "Γ", "conduction_bottom_at": "Γ", "valence_spin_splitting_meV": 0, "valence_spin_splitting_coefficient_α_eV_Å": 0, "conduction_spin_splitting_meV": 0, "conduction_spin_splitting_coefficient_α_eV_Å": 0}, "ground_state": {"method": "r²SCAN", "program": "dft", "energy_above_hull_meV_per_atom": 57, "magnetic_order": "none"}, "notes_on_the_results": {"notes": ["Without the coupling, neither edge is a threefold level that lies clear of the other bands, so no split-off energy is given."]}, "run_times": {"this_property": ["r²SCAN+SOC single point with band energies (18 atoms, 48 k-points, with a search for the band edges over many further k-points): 13 s on 16 vCPUs (Intel Xeon)."]}}